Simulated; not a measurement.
{"formula": "Be2Ge2As3P", "space_group": "C2", "property": "piezoelectric response", "method": {"name": "r²SCAN, from the Berry phases and stresses of strained cells, the Born charges and the vibrations at Γ, at 0 K", "program": "dft", "known_error": "In our tests of r²SCAN on three crystals like wurtzite, d₃₃ was 2 to 20% from the measured one, and a soft crystal's coefficients, or those whose electrons' and atoms' parts largely cancel, can be much further off."}, "notes": ["The coefficients are the independent ones of one domain, in Voigt's notation, with x along a and y in the plane of a and b. e is for a held strain, and d for a free crystal."], "caution": "Some of these results are doubtful; see the notes after them.", "structure": {"cell": {"a": 11.985, "b": 5.35, "c": 5.342, "beta": 116.46}, "sites": [["Be", "4c", 0.1216, 0, 0.863], ["Ge", "4c", 0.1236, 0.4865, 0.379], ["As", "2a", 0, 0.7696, 0], ["As", "4c", 0.2501, 0.2428, 0.2199], ["P", "2b", 0, 0.2192, 0.5]], "relaxed_in": "r²SCAN", "starting_structure": "a calculated one from the Open Quantum Materials Database"}, "values": {"largest_longitudinal_e_C_per_m2": 0.19, "largest_longitudinal_d_pC_per_N": 1.2, "largest_shear_d_pC_per_N": 2.0, "size_of_hydrostatic_d_pC_per_N": 0.4, "largest_longitudinal_g_mV_m_per_N": 11.8, "largest_thickness_coupling_k2_percent": 0.2, "largest_shear_thickness_coupling_k2_percent": 0.3, "largest_clamped_film_e31f_C_per_m2": 0.18, "largest_harvesting_figure_GPa": 0.3, "e_C_per_m2": {"e14": -0.08, "e16": 0.12, "e21": 0.15, "e22": 0.02, "e23": -0.07, "e25": -0.1, "e34": -0.11, "e36": -0.08}, "d_pC_per_N": {"d14": -1.1, "d16": 1.6, "d21": 0.9, "d22": 0.0, "d23": -0.6, "d25": -1.4, "d34": -1.4, "d36": -1.1}, "elastic_constants_GPa": {"C11": 161, "C12": 48.9, "C13": 31.9, "C22": 141, "C23": 50.8, "C33": 158, "C44": 74.9, "C55": 56.6, "C66": 73.9, "C15": -13.0, "C25": -0.4, "C35": 13.7, "C46": -0.1}}, "ground_state": {"method": "r²SCAN", "program": "dft", "energy_above_hull_meV_per_atom": 3, "magnetic_order": "none"}, "notes_on_the_results": {"notes": ["The longitudinal e is largest in size along (x, y, z) = (−0.76, 0.59, 0.26), at +0.19 C/m². Of that, +0.58 comes from the electrons with the atoms held, and −0.39 from the atoms' shifts.", "A plate's most nearly longitudinal thickness vibration has a coupling k² of up to 0.2%, with the plate's normal along (x, y, z) = (−0.75, 0.60, 0.26). Along it, the static permittivity with the cell held is 11.9, and the stiffness against stretching is 179 GPa. A shear thickness vibration's k² is up to 0.3%, with the normal along (x, y, z) = (−0.95, 0.00, 0.31). Its motion is along (x, y, z) = (0.00, 1.00, 0.00), with an e of 0.15 C/m² in size and a stiffness at zero field of 74.0 GPa. The static permittivity along that normal is 12.0.", "In a film that its substrate holds in the plane, the transverse coefficient e₃₁,f, which is the charge on its faces for a stretch in the plane, is up to 0.18 C/m² in size, with the film's normal along b. With that normal, e₃₁,f is +0.18 C/m² for a stretch along (x, y, z) = (0.94, 0.00, −0.34), against −0.12 for one across that. Of the +0.18, +0.49 comes from the electrons with the atoms held, and −0.31 from the atoms' shifts, to which the vibration at 280 cm⁻¹ (56% Ge and 43% As, by kinetic energy) gives −0.16. The harvesting figure e₃₁,f²/ε is up to 0.3 GPa, with the normal along b, where the film's relative permittivity is 11.7.", "In size, the largest longitudinal d is 1.2 pC/N, along (x, y, z) = (−0.77, 0.58, 0.27). The largest voltage coefficient g of a plate with electrodes on its faces, which is d over the free crystal's permittivity, both along its normal, is 11.8 mV m/N, along (x, y, z) = (−0.77, 0.58, 0.27). The largest shear coefficient of any cut is 2.0 pC/N in size, with the field along b, and the shear in the plane normal to the field. The hydrostatic coefficient, which is the polarisation that an equal pressure on all sides gives, is 0.4 pC/N in size. For a field along the polar axis, in whichever sense gives the larger result, the least of the three principal strain coefficients is −0.8 pC/N. That is no further from zero than its error of 0.8 pC/N, so its sign isn't settled.", "The electrons' and the atoms' parts largely cancel, so e and the figures that follow from it are rough.", "The remaining notes are on the crystal's structure and ground state.", "At its size, the gap in r²SCAN is typically 20 to 40% too narrow, by our tests, and can be under half the real one."]}, "run_times": {"this_property": ["r²SCAN DFPT Γ-point phonons, permittivity and Born charges with their ground state (8 atoms, 128 k-points, 1,728-point non-uniform k-mesh for the field's response in a reduced basis): 7.4 min on 16 vCPUs (AMD EPYC).", "r²SCAN single point with Berry-phase polarisation, 9 runs (8 atoms, 6×6×6 k-mesh): 27 to 44 s each on 4 vCPUs (AMD EPYC), summing to 5.2 min.", "Together these used 2.3 vCPU-hours."]}}